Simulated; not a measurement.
{"formula": "CsRbAuSb", "space_group": "P2_1/m", "property": "Bader charges", "method": {"name": "r²SCAN+rVV10, with Bader's analysis of the density", "program": "our DFT code", "known_error": "In our tests on over 100 crystals, our DFT code's and VASP's mean charges of an element differed by 0.01 e in the median, and by about 0.3 e at most, in perchlorates, where our DFT code's match a calculation with all the electrons."}, "notes": ["A Bader charge is not an oxidation state: in a salt it's usually smaller, and in an alloy it also counts how the atoms share the space.", "Our own script averages the atoms' charges, and gives any maximum of the density on a bond between two like atoms of a non-metal or metalloid to those atoms.", "The values leave out spin–orbit coupling.", "The remaining notes are on the crystal's structure and ground state.", "Without spin–orbit coupling, a narrow gap in r²SCAN+rVV10 of a compound of Sb, Te, Hg or Tl can be too wide as well as too narrow."], "structure": {"cell": {"a": 6.425, "b": 6.957, "c": 7.38, "beta": 110.24}, "sites": [["Cs", "2e", 0.4629, 0.25, 0.8553], ["Rb", "2e", 0.8152, 0.25, 0.5404], ["Au", "2a", 0, 0, 0], ["Sb", "2e", 0.2109, 0.25, 0.2726]], "relaxed_in": "r²SCAN+rVV10", "starting_structure": "a calculated one from the Open Quantum Materials Database"}, "values": {"mean_charges_e": {"Cs": 0.72, "Rb": 0.73, "Au": -0.71, "Sb": -0.75}, "mean_basin_volumes_Å3": {"Cs": 40.1, "Rb": 30.7, "Au": 34.5, "Sb": 49.4}}, "ground_state": {"method": "r²SCAN+rVV10", "program": "our DFT code", "energy_above_hull_meV_per_atom": 0, "magnetic_order": "none"}, "run_times": {"this_property": ["Our DFT code, r²SCAN+rVV10 single point with Bader charges (8 atoms, 120 k-points): 41 s on 4 vCPUs (Intel Xeon)."]}}